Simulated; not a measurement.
{"formula": "Nb4GaC3", "space_group": "P6_3/mmc", "property": "Bader charges", "method": {"name": "r²SCAN, with Bader's analysis of the density", "program": "our DFT code", "known_error": "In our tests on over 100 crystals, our DFT code's and VASP's mean charges of an element differed by 0.01 e in the median, and by about 0.3 e at most, in perchlorates, where our DFT code's match a calculation with all the electrons."}, "notes": ["Sites are numbered by element in the order of the structure's list, and are given only where an element's atoms differ by 0.05 e or more.", "A Bader charge is not an oxidation state: in a salt it's usually smaller, and in an alloy it also counts how the atoms share the space.", "Our own script averages the atoms' charges, and gives any maximum of the density on a bond between two like atoms of a non-metal or metalloid to those atoms.", "Electrons between the atoms, as in an electride, count as an atom's unless the density has a maximum there."], "structure": {"cell": {"a": 3.153, "c": 23.933}, "sites": [["Nb", "4e", 0, 0, 0.1586], ["Nb", "4f", "1/3", "2/3", 0.0559], ["Ga", "2c", "1/3", "2/3", 0.25], ["C", "2a", 0, 0, 0], ["C", "4f", "1/3", "2/3", 0.6096]], "relaxed_in": "r²SCAN", "starting_structure": "a calculated one, made by putting other elements into a structure from the Materials Project or the Crystallography Open Database and relaxing it with the learned potential PET-OMat"}, "values": {"mean_charges_e": {"Nb": 1.55, "Ga": -0.66, "C": -1.84}, "charges_of_unlike_sites_e": {"Nb1": 1.27, "Nb2": 1.82, "C1": -1.81, "C2": -1.86}, "mean_basin_volumes_Å3": {"Nb": 12.3, "Ga": 19.6, "C": 11.4}}, "ground_state": {"method": "r²SCAN", "program": "our DFT code", "energy_above_hull_meV_per_atom": 0, "magnetic_order": "none"}, "run_times": {"this_property": ["Our DFT code, r²SCAN single point with Bader charges (16 atoms, 768 k-points): 12 s on 16 vCPUs (AMD EPYC)."]}}